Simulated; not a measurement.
{"formula": "CsOs(PO4)2", "space_group": "P-3", "property": "refractive index and optical absorption", "method": {"name": "r²SCAN by independent particles, moved to HSE06's gap, without excitons, local fields, phonons or spin–orbit coupling", "program": "dft", "known_error": "We have no test on magnets, and in our tests on 54 other crystals with direct gaps over 1.2 eV, it missed the refractive index measured below the gap by 3% on average."}, "notes": ["Spin–orbit coupling, which is left out, may change the gap and this spectrum.", "The onsets share the error of HSE06's gap. In our one test on a magnet of a 4d or 5d metal HSE06's gap was about 2 eV wider than the measured one, and in 44 magnetic insulators of 3d metals it missed by 0.7 eV on average.", "The remaining notes are on the crystal's structure and ground state.", "With spin–orbit coupling a gap in r²SCAN is usually too narrow, so it needn't be nearer the real one than the gap without.", "The magnetic orders were compared without spin–orbit coupling, which is strong on Os, and can change which is lowest.", "r²SCAN can choose the wrong magnetic order, or give one to a crystal that really has none."], "caution": "Some of these results are doubtful; see the notes after them.", "structure": {"cell": {"a": 4.87, "c": 9.174}, "sites": [["Cs", "1a", 0, 0, 0], ["Os", "1b", 0, 0, 0.5], ["P", "2d", "1/3", "2/3", 0.3138], ["O", "2d", "1/3", "2/3", 0.1524], ["O", "6g", 0.0598, 0.3491, 0.3763]], "relaxed_in": "r²SCAN", "starting_structure": "a calculated one, made by putting other elements into a structure from the Materials Project or the Crystallography Open Database and relaxing it with the learned potential PET-OMat"}, "values": {"refractive_index_at_long_wavelengths": 1.87, "electronic_permittivity": 3.5, "refractive_index_at_589_nm": 1.99, "refractive_index_at_589_nm_by_polarisation": {"across c": 2.02, "along c": 1.93}, "birefringence_at_long_wavelengths": 0.047, "birefringence_at_589_nm": 0.144, "abbe_number": null, "onset_of_direct_absorption_at_1_per_μm_eV": 2.45, "onset_above_band_gap_eV": 0.13, "onset_of_direct_absorption_at_10_per_μm_eV": 2.93, "direct_absorption_at_589_nm_per_μm": 0, "efficiency_of_an_ideal_solar_cell_0.5_μm_thick_by_direct_absorption_percent": 12.1}, "ground_state": {"method": "r²SCAN", "program": "dft", "energy_above_hull_meV_per_atom": 0, "magnetic_order": "antiferromagnetic"}, "notes_on_the_results": {"notes": ["Every transition is moved up by 1.24 eV, which makes the least direct gap 2.45 eV, as in HSE06. The band gap in HSE06 is 2.32 eV, and without phonons nothing is absorbed between the two.", "The transition across r²SCAN's least direct gap is weak: its Kane energy 2|p|²/m is 0.03 eV, as a mean over polarisations (0.05 across c and 0.00 along c). No transition at that point up to 3.0 eV higher has a mean Kane energy of 1 eV.", "Some polarisation reaches 1 per μm at 2.45 eV, and at 3.60 eV all of them do, a spread of 1.16 eV. By axis, it is first reached at 2.45 eV across c and 2.88 eV along c.", "Up to 9 eV, the mean ε₂, smoothed by 0.1 eV, has 6 peaks, of which the lowest in energy and the most prominent are 1.7 at 3.0 eV, 3.9 at 4.1 eV, 1.8 at 6.7 eV and 2.5 at 8.4 eV.", "The mean index rises by 0.1787 from 656 to 486 nm, for an Abbe number of 5.6, which doesn't count, since the crystal absorbs at or near those wavelengths.", "Sunlight (AM1.5G) offers 8.7 mA/cm² above the band gap of 2.32 eV, of which a film 500 nm thick on a mirror, with no reflection at its front, absorbs 6.6 by direct transitions. With only the radiative loss of a perfect absorber with that gap, a film's efficiency would be 12.1%. That is as uncertain as the absorption near the edge.", "The shift exceeds the gap that it corrects, so the strength of the absorption near the edge is uncertain. Where that absorption is strong, the index is uncertain too, even at long wavelengths. In a magnet one shift for all transitions is crude, and those within an ion's own shell, which colour many such crystals, are missing. Its magnetic order, with its orbitals, has less symmetry than the given structure, and so adds to any difference between polarisations. Domains, or warmth, would average that part out. If p, d or f levels of Os form a band edge, spin–orbit coupling mixes them, which can brighten a weak or forbidden transition, though not one that parity forbids, and can shrink the spread between polarisations.", "The order of its spins splits polarisations that the given structure makes alike, so the spread of the onsets is unsure, and the birefringence may owe something to that order.", "The remaining notes are on the crystal's structure and ground state.", "A non-collinear magnetic order, of which none was calculated, is likely to be lower.", "In its magnetic order, a distortion shifts atoms by up to 0.01 Å, which is averaged out in the structure that is given.", "Without a U, the gap in r²SCAN of a compound with moments on an open d shell can be several times too narrow."]}, "run_times": {"this_property": ["HSE06 single point with band energies (24 atoms, 30 k-points, bands at 7 k-points, spin-polarised): 3.3 min on 16 vCPUs (Intel Xeon).", "r²SCAN single point with independent-particle optics (24 atoms, 128 k-points, 171 bands, k·p interpolation between the k-points, spin-polarised): 93 s on 16 vCPUs (Intel Xeon).", "r²SCAN single point with independent-particle optics (24 atoms, 128 k-points, 1 k-point for the optics, 42 empty bands, spin-polarised): 62 s on 16 vCPUs (Intel Xeon).", "Together these used 94 vCPU-minutes."]}}